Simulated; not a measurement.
{"formula": "YSc2Au2", "space_group": "P4/mbm", "property": "optical response and colour of a metal", "method": {"name": "r²SCAN", "program": "dft", "known_error": "In our tests on 21 metals, its reflectance near 633 nm missed the measured one by 4 percentage points in the median, but by 19 to 28 in copper, TiN and AuAl₂, and in an earlier test by 38 in VN."}, "notes": ["The spectrum is that of independent particles, without local fields or spin–orbit coupling. The free electrons' damping isn't calculated, but taken as 0.1 eV. The transitions between bands are smeared by 0.1 eV, and their lifetimes, which would smooth peaks and dips, are left out.", "A reflectance is a flat surface's at normal incidence, and the colour is that of its mirror reflection in daylight. They and ε are means over polarisations. The film is free-standing and has that mean ε, and the sunlight is AM1.5G. The sphere is far smaller than the wavelength, and a value for a range is a mean over photon energy.", "r²SCAN puts the filled d bands of Au too high, so any transitions from them begin too low, in a true metal by some tenths of an eV. These are the figures of the magnetic order that is given, and can change much with that order. The plasma energy and colour can be far off if the moments are false.", "The lowest plasmon is taken as the first energy at which ε₁ rises through zero with an ε₂ under 2, or under 5 if that zero is sharp. The strongest peak of energy loss can lie far higher. Over 8 eV ε₁ often grazes zero, so the plasmon can be many eV wide, and another zero could have counted. Its energy hasn't been tested against measurement."], "caution": "The crystal's structure or ground state is in some doubt; see the notes after the results.", "values": {"unscreened_plasma_energy_of_free_electrons_eV": 2.49, "least_unscreened_plasma_energy_over_polarisations_eV": 2.26, "polarisation_of_plasmon_and_onset": "along c", "lowest_plasmon_eV": 11.32, "interband_onset_eV": null, "reflectance_percent": {"450 nm": 45, "550 nm": 58, "633 nm": 61, "650 nm": 62}, "permittivity_at_633_nm": {"ε1": -7.3, "ε2": 14}, "interband_ε2": {"0.5 eV": 63, "0.75 eV": 48, "1 eV": 48, "1.25 eV": 39, "1.5 eV": 28, "2 eV": 14, "3 eV": 6.7, "5 eV": 6.9}, "plasmonic_quality_−ε1/ε2_at_633_nm": 0.53, "colour_CIELAB": {"L*": 80, "a*": -2, "b*": 11, "C*": 11}, "sunlight_absorbed_by_an_opaque_piece_percent": 39, "daylight_through_a_10_nm_film_percent": 35, "width_of_hyperbolic_range_eV": 0.0, "absorption_of_a_small_sphere_in_water_um2_per_um3": {"400 to 700 nm": 28, "700 to 1350 nm": 4.5}, "mean_interband_ε2_from_800_to_2500_nm": 44}, "structure": {"cell": {"a": 7.878, "c": 3.57}, "sites": [["Y", "2a", 0, 0, 0], ["Sc", "4h", 0.1597, 0.6597, 0.5], ["Au", "4g", 0.3663, 0.8663, 0]], "relaxed_in": "r²SCAN", "starting_structure": "a calculated one from the Alexandria database"}, "ground_state": {"method": "r²SCAN", "program": "dft", "energy_above_hull_meV_per_atom": 119, "magnetic_order": "ferromagnetic", "kind_of_order_is_decided_in_this_method": false}, "notes_on_the_results": {"notes": ["The free electrons' plasma energy is 2.49 eV (2.3 across c and 2.9 along c). The plasmon is given for light polarised along c, where the crystal conducts best. That polarisation's ε₁ first rises through zero at 3.34 eV, but with an ε₂ of 5.8 that is too damped to count as a plasmon. The lowest zero that is sharp, or has little loss, is the plasmon at 11.32 eV.", "Up to 8 eV, the mean ε₂ of the transitions between bands has local peaks of 7.1 at 3.7 eV and 8.5 at 6.0 eV. For light polarised along c, the ε₂ of the transitions between bands is already over 1 at 0.3 eV, the lowest energy that is looked at, so no onset is given. A clear window, in which it stays under 1 just above the plasmon, is looked for only where the plasmon lies under 5 eV.", "At 633 nm, depending on the polarisation, it reflects 59% across c and 63% along c, a contrast of 3 points by the unrounded values.", "Between 0.5 and 5 eV, a small sphere of it in water absorbs with its most prominent peak at 3.08 eV, where its cross-section for each volume is 50 μm² per μm³ and ε is −1.7 + 5.5i for the polarisation that absorbs most. The sphere's plasmon needs ε₁ near −3.5 and a small ε₂.", "From 4.86 eV to 5.74 eV, ε₁ is negative for one polarisation and positive for another, and that is the widest of several such stretches. But to count as hyperbolic it has to be larger in size than ε₂ in both, and no such range is 0.05 eV wide. Within that stretch it comes nearest at 5.28 eV, where ε is 2.7 + 7.5i across c and −1.6 + 6.1i along c.", "The remaining notes are on the crystal's structure and ground state.", "The magnetic order is undecided, since the lowest states are too close to rank with confidence. DFT often gives a metal weak moments that the real one lacks, so this one's may not be real.", "The moments vanish in a run with spin–orbit coupling, so the magnetic order that is given may exist only without it."]}, "run_times": {"this_property": ["r²SCAN single point with independent-particle optics (10 atoms, 400 k-points, 200-point k-mesh for the optics, 167 bands, k·p interpolation between the k-points, spin-polarised): 69 s on 16 vCPUs (AMD EPYC)."]}}